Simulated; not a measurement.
{"property": "XPS core-level shifts at a defect", "host": "monoclinic ZrO₂", "formula": "ZrO2", "space_group": "P2_1/c", "defect": "Ta on a site of Zr next to a vacancy of Zr", "symbol": "Ta_Zr–v_Zr(-3)", "charge": -3, "series": ["Core-level shifts of Ta in monoclinic ZrO₂", "Core-level shifts of the host's atoms around a guest on a site of Zr next to a vacancy of Zr in monoclinic ZrO₂"], "method": "Every value is calculated by DFT, and not measured, in the plane-wave PAW program VASP 6.6.1. The cell has 144 sites, on a lattice from r²SCAN in our DFT code, with one mean-value k-point, a cutoff of 410 eV and the PAW files O, Ta_pv and Zr_sv. The start is the lowest state of this charge in an earlier search of many sites, shapes and spins, in r²SCAN and HSE06. Its relaxation is in the meta-GGA r²SCAN, as a closed shell. That state's bonds, charges and core levels are used to choose at most three atoms, within 5.5 Å of the defect. On that structure, r²SCAN, the screened hybrid HSE06 and the GGA PBEsol give each one's binding energy as the difference of two total energies (ΔSCF), without and with a whole core hole. Its electron leaves the cell, the valence electrons relax, and the atoms and the other core electrons are held. The hole has no spin, and there is no spin–orbit coupling. Such an energy holds a constant of the PAW file, so only its shift is given, from a reference in the same supercell. Our own code aligns each cell with the perfect one by its far atoms' core levels, and takes out the potential of a charged defect's images, as Kumagai and Oba's point charges (Phys. Rev. B 89, 195205) in the crystal's calculated static permittivity. Bader charges are from critic2, with the smooth valence density summed in the whole density's basins, so they can differ from all-electron ones. The warm-ups start from neutral atoms' density, which in a charged cell draws a harmless warning from VASP's mixer (BRMIX).", "definitions": "A positive shift is to a higher binding energy. It's that between two peaks of one sample, with one Fermi level, in the limit of few defects. A defect that moves the Fermi level also moves all the peaks together, which isn't counted. A charged defect's own potential is counted, with no screening by free carriers or by a nearby defect of the other sign. The initial-state part is from the Kohn–Sham core level in the ground state, and the screening part is the rest, which is negative where the electrons screen the hole better than at the reference. The final state is the one that an SCF with a closed shell reached, and there are no satellites, widths or intensities. Few atoms lie beside a dilute defect, so a shift doesn't show that its peak could be seen. A small v is a vacancy.", "lab_check": "This method missed its lab check, whose mark was a mean miss of 25%. On 36 shifts of a host's atom with one or two known bonds changed, r²SCAN's mean miss was 0.63 eV, or 56% of the measured shifts' mean size (59% in HSE06 and 52% in PBEsol). Of the 34 that were measured at 0.3 eV or more, it gave 33 the right sign and 1 almost no shift, but it gave the smaller shift of Si–H in silicon the wrong sign. All are lines of O, C, Si, Ge or As, so no metal's line was checked, and none was measured at a lone defect in a bulk crystal. They are of the same bond at a surface, at an interface or in a film, where its strain, screening and charge differ. Our shift was too large in 13 of the 14 where our defect was charged (mostly O–H), and too small in 15 of the 22 where it was neutral. On 6 shifts between two forms of a guest, mostly in heavily doped or implanted samples, r²SCAN's mean miss was 2.55 eV (89%), with every sign right. Most of that miss is from two shifts in SiO₂ between forms of opposite charge, which it made about 2.5 times too large.", "known_error": "In our tests in r²SCAN, a cell about twice as large moved 35 shifts at 16 charged defects by a mean 0.02 eV (1.5% of their mean size) and at most 0.08, and 12 shifts at 6 neutral ones by a mean 0.04 eV (6%) and at most 0.15, at a deep defect in silicon. A cutoff of 600 eV with harder PAW files for the light elements moved 20 shifts by a mean 0.01 eV (0.7%). Like atoms' core levels in the perfect cells differ by up to 0.04 eV, and mostly by under 0.01, so a shift of under 0.1 eV means little. Searching 61 defects again, with three times the random moves, found a lower state at 7 of their 183 stable charges (4%).", "notes": ["In our test on one pair of gas molecules, the frozen core of this PAW file for Ta made the Ta 4f shift 16% larger than all-electron ΔSCF's in PySCF."], "lines": [{"line": "Ta 4f", "atom": "Ta1", "which": "the defect's own Ta", "neighbours_in_r²SCAN": "7 O at 1.84 to 2.35 Å", "Bader_charge_in_r²SCAN_e": 2.88, "against": "the line of Ta_Zr(+1) in the same crystal", "shift_eV": {"r²SCAN": -1.06, "HSE06": -1.12, "PBEsol": -1.04}, "agreement_between_methods": "The three methods agree on the sign. They span 0.08 eV, or 7% of their mean size.", "parts_in_r²SCAN_eV": {"initial_state": -1.12, "screening": 0.06}, "alignment_and_images_included_in_r²SCAN_eV": -0.81, "reference_sites_in_r²SCAN": [{"neighbours": "7 O at 1.94 to 2.22 Å", "Bader_charge_e": 2.94}]}, {"line": "O 1s", "atom": "O3", "which": "the O whose bonds the defect changes most, or one of several such, which is on or near a site of its own, 1.9 Å from the nearest part of the defect", "neighbours_in_r²SCAN": "1 Ta at 1.89 Å and 1 Zr at 2.00 Å", "Bader_charge_in_r²SCAN_e": -1.14, "against": "the line of O on the same kind of site in the perfect crystal", "shift_eV": {"r²SCAN": -0.72, "HSE06": -0.75, "PBEsol": -0.72}, "shift_from_the_mean_line_of_all_its_sites_eV": {"r²SCAN": -0.94, "HSE06": -1.0, "PBEsol": -0.94}, "agreement_between_methods": "The three methods agree on the sign. They span 0.03 eV, or 4% of their mean size.", "parts_in_r²SCAN_eV": {"initial_state": -0.58, "screening": -0.14}, "alignment_and_images_included_in_r²SCAN_eV": -0.71, "reference_sites_in_r²SCAN": [{"share": 0.5, "neighbours": "4 Zr at 2.15 to 2.27 Å", "Bader_charge_e": -1.36, "shift_from_the_mean_eV": 0.22}, {"is_this_atom's": true, "share": 0.5, "neighbours": "3 Zr at 2.05 to 2.16 Å", "Bader_charge_e": -1.3, "shift_from_the_mean_eV": -0.22}]}, {"line": "O 1s", "atom": "O5", "which": "of the O at and around the defect, the one with the largest initial-state shift, which is on or near a site of its own, 2.1 Å from the nearest part of the defect", "neighbours_in_r²SCAN": "2 Zr at 1.93 to 2.01 Å", "Bader_charge_in_r²SCAN_e": -1.19, "against": "the line of O on the same kind of site in the perfect crystal", "shift_eV": {"r²SCAN": -1.33, "HSE06": -1.41, "PBEsol": -1.29}, "shift_from_the_mean_line_of_all_its_sites_eV": {"r²SCAN": -1.56, "HSE06": -1.66, "PBEsol": -1.51}, "agreement_between_methods": "The three methods agree on the sign. They span 0.12 eV, or 9% of their mean size.", "parts_in_r²SCAN_eV": {"initial_state": -1.21, "screening": -0.12}, "alignment_and_images_included_in_r²SCAN_eV": -0.7, "reference_sites_in_r²SCAN": [{"share": 0.5, "neighbours": "4 Zr at 2.15 to 2.27 Å", "Bader_charge_e": -1.36, "shift_from_the_mean_eV": 0.22}, {"is_this_atom's": true, "share": 0.5, "neighbours": "3 Zr at 2.05 to 2.16 Å", "Bader_charge_e": -1.3, "shift_from_the_mean_eV": -0.22}]}], "structure_in_r²SCAN": {"shape": "One Ta lies on a 7-fold site of Zr, with 7 O at 1.84 to 2.35 Å. A 7-fold site of Zr is empty, 3.17 Å from the Ta.", "largest_force_eV_per_Å": 0.03, "triplet_above_the_closed_shell_at_this_structure_and_k_point_eV": 4.16, "nearest_and_most_shifted_atoms": {"columns": "atom, x, y and z (Å from the defect's middle), Bader charge (e), and initial-state shift (eV; O 1s, Ta 4f and Zr 3d) from its own site in the perfect crystal, or for one of the defect's own atoms from its reference", "rows": ["Ta1 1.165 -0.226 1.051 +2.88 -1.12", "O2 -0.292 0.897 1.095 -1.15 -0.37", "O3 0.696 -0.873 -0.661 -1.14 -0.58", "O4 0.135 -1.692 1.843 -1.27 -0.05", "O5 -0.001 1.874 -1.769 -1.19 -1.21", "O6 1.988 1.233 2.527 -1.35 -0.46", "O7 2.383 1.303 -0.044 -1.36 -0.39", "O8 2.969 -1.319 0.201 -1.36 -0.60", "O9 2.412 -1.249 2.757 -1.35 -0.40", "O10 -1.919 -1.379 -2.610 -1.27 -1.09", "O11 -2.881 1.452 0.098 -1.30 -1.07", "O12 -2.391 -1.468 0.230 -1.27 -0.92", "O13 -2.473 1.402 -2.839 -1.30 -1.11", "Zr14 -0.734 2.338 -3.587 +2.63 -0.75", "Zr15 -3.323 2.737 -1.450 +2.66 -0.55", "Zr16 1.742 -2.375 -1.462 +2.63 -0.51", "Zr17 -2.951 -0.197 -4.065 +2.64 -0.60", "Zr18 1.670 2.801 -1.497 +2.60 -0.81"]}, "references": {"Ta_Zr(+1)": "One Ta lies on a 7-fold site of Zr, with 7 O at 1.94 to 2.22 Å."}, "primitive_cell_Å": ["5.1534 0.0000 -0.0098", "0.0000 5.2249 0.0000", "-0.8617 0.0000 5.2606"], "supercell_matrix": [[-1, -2, -1], [1, -2, 1], [-2, 1, 1]], "nearest_image_Å": 12.5}, "run_times": ["r²SCAN relaxation in VASP, with core levels and a triplet's single point, 2 runs (143 to 144 atoms): 1,089 to 1,235 s each on 16 vCPUs (AMD EPYC, Intel Xeon).", "r²SCAN relaxation of the perfect cell in VASP, with core levels and Bader charges (144 atoms): 405 s on 16 vCPUs (AMD EPYC).", "r²SCAN single point in VASP, and its Bader charges in critic2, 3 runs (143 to 144 atoms): 303 to 333 s each on 16 vCPUs (AMD EPYC, Intel Xeon).", "r²SCAN single points without a core hole and with each, in VASP, from a semilocal warm-up, 3 runs (143 to 144 atoms): 319 to 814 s each on 16 vCPUs (AMD EPYC).", "HSE06 single point without a core hole, in VASP, from a semilocal warm-up, 3 runs (143 to 144 atoms): 1,105 to 1,459 s each on 16 vCPUs (AMD EPYC, Intel Xeon).", "HSE06 single point with a core hole, in VASP, from a semilocal warm-up, 6 runs (143 to 144 atoms): 1,130 to 1,692 s each on 16 vCPUs (AMD EPYC, Intel Xeon).", "PBEsol single points without a core hole and with each, in VASP, from a semilocal warm-up, 3 runs (143 to 144 atoms): 239 to 523 s each on 16 vCPUs (AMD EPYC).", "PBEsol single point without a core hole, in VASP, from a semilocal warm-up (144 atoms): 140 s on 16 vCPUs (AMD EPYC)."]}